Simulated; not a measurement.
{"formula": "V2Ru3Ga", "space_group": "P4/mmm", "property": "relaxed structure and formation energy", "method": {"name": "r²SCAN", "program": "dft", "known_error": "On magnetic metals in our tests, it missed measured formation enthalpies by 0.08 eV per atom and volumes by 2% on average. Its competing phases and elements may have used any of our builds. Put on one zero, their energies agreed within 0.13 meV per atom in nine of ten, but about one magnetic run in fifty ended in another state."}, "notes": ["A learned potential took the relaxation's first steps, and DFT finished it. No distortion of lower symmetry was looked for, except any that an order of spins or orbitals brings, so the crystal may be unstable against one.", "The hull is built from a list of measured and predicted phases of these elements, in the same method. Most of those were relaxed by a learned potential and then loosely by DFT, which in a few left the potential's cell as it was.", "In our tests the cohesive energies of 22 transition metals missed by 0.4 eV per atom on average, and a compound carries its elements' errors in proportion.", "The states at the Fermi level are averaged over about 0.1 eV.", "A label such as Ru1 counts that element's sites, in the structure's order.", "The formation energy is relative to bcc V, hcp Ru and α-Ga.", "Our list of phases has no other structure of this formula, so none was compared."], "caution": "Some of these results are doubtful; see the notes after them.", "values": {"formation_energy_eV_per_atom": -0.435, "energy_above_hull_meV_per_atom": 43, "cohesive_energy_eV_per_atom": 5.61, "band_gap_eV": 0.0, "states_at_fermi_level_per_eV_per_atom": 0.65, "unenhanced_sommerfeld_coefficient_mJ_per_K2_per_mol_of_atoms": 1.52, "density_g_per_cm3": 9.83, "volume_Å3_per_atom": 13.37, "magnetic_order": "ferromagnetic", "kind_of_order_is_decided_in_this_method": false, "net_moment_μB_per_formula_unit": 0.72, "dimensions_of_bonding": 3, "is_polar": false, "nearest_neighbours_Å": {"V–Ru": 2.55, "Ru–Ga": 2.62}, "neighbours": {"V": "8 Ru (4 at 2.55 and 4 at 2.60 Å), 1 Ga at 2.96 Å and 5 V (4 at 2.99 and 1 at 3.03 Å)", "Ru1": "8 V at 2.60 Å and 6 Ru (2 at 2.94 and 4 at 2.99 Å)", "Ru2": "4 V at 2.55 Å, 4 Ga at 2.62 Å and 6 Ru (1 at 2.94, 4 at 2.99 and 1 at 3.08 Å)", "Ga": "8 Ru at 2.62 Å, 2 V at 2.96 Å and 4 Ga at 2.99 Å"}, "lowest_mixture_of_other_formulas": [{"formula": "Ru2VGa", "space_group": "Fm-3m", "share_of_atoms": 0.667, "formation_energy_eV_per_atom": -0.554, "structure_is_from": "the Materials Project"}, {"formula": "V5Ru3", "space_group": "Cmmm", "share_of_atoms": 0.167, "formation_energy_eV_per_atom": -0.367, "structure_is_from": "Alexandria"}, {"formula": "V3Ru5", "space_group": "Pbam", "share_of_atoms": 0.167, "formation_energy_eV_per_atom": -0.29, "structure_is_by_analogy": true}], "energy_above_that_mixture_meV_per_atom": 43}, "structure": {"cell": {"a": 2.992, "c": 8.963}, "sites": [["V", "2g", 0, 0, 0.1693], ["Ru", "1c", 0.5, 0.5, 0], ["Ru", "2h", 0.5, 0.5, 0.3283], ["Ga", "1b", 0, 0, 0.5]], "relaxed_in": "r²SCAN", "before_relaxation": {"source": "a calculated one from the Alexandria database", "space_group": "P4/mmm", "cell": {"a": 3.01, "c": 9.049}, "sites": [["V", "2g", 0, 0, 0.168], ["Ru", "1c", 0.5, 0.5, 0], ["Ru", "2h", 0.5, 0.5, 0.3279], ["Ga", "1b", 0, 0, 0.5]]}}, "notes_on_the_results": {"notes": ["The magnetic order is undecided, since the lowest states are too close to rank with confidence. DFT often gives a metal weak moments that the real one lacks, so this one's may not be real."]}, "run_times": {"relaxation_and_ground_state": ["The learned potential PET-OMat, first guess at the structure, which DFT may not use (6 atoms): 8 s on 4 vCPUs (AMD EPYC).", "r²SCAN single point, 11 runs: from 7 s (6 atoms, 486 k-points, light settings) to 44 s (12 atoms, 324 k-points, spin-polarised, light settings) on 4 vCPUs (AMD EPYC), summing to 3.0 min.", "r²SCAN single point (12 atoms, 576 k-points, spin-polarised): 20 s on 16 vCPUs (AMD EPYC).", "r²SCAN relaxation, 2 runs (spin-polarised): 9 s (6 atoms, 486 k-points, 5 steps) and 18 s (12 atoms, 324 k-points, 4 steps) on 16 vCPUs (AMD EPYC).", "r²SCAN single point, 4 runs (12 atoms, spin-polarised, light settings): from 32 s to 65 s (both of those: 243 k-points) on 4 vCPUs (AMD EPYC), summing to 3.0 min.", "r²SCAN single point, 4 runs (12 atoms, spin-polarised, light settings): from 13 s to 35 s (both of those: 300 k-points) on 16 vCPUs (AMD EPYC), summing to 1.8 min.", "r²SCAN single point with band energies (6 atoms, 1,152 k-points, bands at 247 k-points, spin-polarised): 12 s on 16 vCPUs (AMD EPYC).", "Together these used 69 vCPU-minutes."]}}